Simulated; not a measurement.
{"formula": "NbNi9Sb2", "space_group": "P4/mmm", "property": "Bader charges", "method": {"name": "r²SCAN, with Bader's analysis of the density", "program": "our DFT code", "known_error": "In our tests on over 100 crystals, our DFT code's and VASP's mean charges of an element differed by 0.01 e in the median, and by about 0.3 e at most, in perchlorates, where our DFT code's match a calculation with all the electrons."}, "notes": ["Sites are numbered by element in the order of the structure's list, and are given only where an element's atoms differ by 0.05 e or more.", "A Bader charge is not an oxidation state: in a salt it's usually smaller, and in an alloy it also counts how the atoms share the space.", "Our own script averages the atoms' charges, and gives any maximum of the density on a bond between two like atoms of a non-metal or metalloid to those atoms.", "Electrons between the atoms, as in an electride, count as an atom's unless the density has a maximum there.", "The values leave out spin–orbit coupling."], "caution": "The crystal's structure or ground state is in some doubt; see the notes after the results.", "structure": {"cell": {"a": 3.673, "c": 11.067}, "sites": [["Nb", "1a", 0, 0, 0], ["Ni", "1c", 0.5, 0.5, 0], ["Ni", "2e", 0, 0.5, 0.5], ["Ni", "2h", 0.5, 0.5, 0.3295], ["Ni", "4i", 0, 0.5, 0.1596], ["Sb", "2g", 0, 0, 0.3328]], "relaxed_in": "r²SCAN", "starting_structure": "a calculated one from the Alexandria database"}, "values": {"mean_charges_e": {"Nb": 1.28, "Ni": -0.19, "Sb": 0.24}, "charges_of_unlike_sites_e": {"Ni1": -0.36, "Ni2": -0.08, "Ni3": -0.11, "Ni4": -0.25}, "mean_basin_volumes_Å3": {"Nb": 12.2, "Ni": 11.6, "Sb": 16.6}}, "ground_state": {"method": "r²SCAN", "program": "our DFT code", "energy_above_hull_meV_per_atom": 35, "magnetic_order": "antiferromagnetic", "kind_of_order_is_decided_in_this_method": false}, "notes_on_the_results": {"notes": ["The remaining notes are on the crystal's structure and ground state.", "The magnetic order is undecided, since the lowest states are too close to rank with confidence. DFT often gives a metal weak moments that the real one lacks, so this one's may not be real."]}, "run_times": {"this_property": ["Our DFT code, r²SCAN single point with Bader charges (24 atoms, 392 k-points, spin-polarised): 2.1 min on 16 vCPUs (AMD EPYC)."]}}